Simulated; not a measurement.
{"defect": "a vacancy of O", "passivant": "2 H", "place": "1.8 Å into the amorphous La₂O₃ from interface 1, amorphous La₂O₃ under amorphous SiO₂", "stack": "amorphous La₂O₃ on amorphous SiO₂", "series": ["the passivants of one O vacancy (at O45, a vacancy of O) in a stack of amorphous La₂O₃ on amorphous SiO₂, by the passivant"], "model": "The clean cell has 195 atoms and is 11.0 × 11.0 Å in the plane. It repeats 13 Å of amorphous La₂O₃ and 13 Å of amorphous SiO₂, with no vacuum. The periodic stack has 13 Å of amorphous La₂O₃ and 13 Å of amorphous SiO₂, with two abrupt interfaces and no hydrogen. Both glasses were melted and quenched together, with walls to keep their cations from mixing, on the learned potential NEP89, and then annealed on the learned potential PET-MAD, while a restraint kept the layers from polarising along the normal. This one was chosen from 8 that r²SCAN relaxed, by their energies, gaps, built-in fields and odd coordinations. r²SCAN aged it by keeping whichever of 280 local disturbances lowered it, and relaxed its atoms and its period at a fixed area. It is one model of many possible local structures.", "method": "Plane-wave PAW DFT in our DFT code, with waves that fade out about a cutoff of 510 eV and end at 561, the one k-point (¼, ¼, ¼) and 0.01 eV of Gaussian smearing. The meta-GGA r²SCAN and the screened hybrid HSE06 each relaxed all the atoms, at a fixed lattice. The learned potential PET-MAD, which knows no charge, relaxed 40 starts of the bare defect and 58 with the passivant, and proposed their forms. Rough neutral single points, and then the relaxed states' orbitals, suggested which charges could be stable with the Fermi level between about -0.2 and 5.0 eV on HSE06's scale below. No charge past ±4 was tried, nor past ±2 in a cell that differs from the clean one only by an O atom or an added H. r²SCAN relaxed the likeliest forms, and any that were built by rule, with the charge +2, +1, 0 or −1 when bare and +4, +3, +2, +1, 0, −1 or −2 with the passivant. In each charge that the bare defect or the passivated one held, it also relaxed any new form among the lowest two that another learned potential found from those forms and 32 or more distortions. For the bare and the passivated defect that search had two rounds, whose starts and forms are counted together, repeats included. The second had more and other distortions, and handed up to twice as many forms to r²SCAN. In the end, in the model of the images, one Gaussian and its dipole were replaced, unless that gave a lower energy, by three Gaussian charges of either sign, at the defect's centre and 4 Å above and below it, which add up to its own and are fitted to the far atoms' potential. The forms were then ranked again. HSE06 relaxed the lowest of them, and further starts. Each charge's lowest state was then solved again with a free spin and a search for lower electronic states. A charge counts only if it stays at the defect, and its periodic images are removed by this study's own solution of Komsa and Pasquarello's model for layered dielectrics. The single points are only of the charges that HSE06 holds. So small a cell can't show a shallow level. A layer's band edges are calculated apart, in the same functional on a k-mesh, and lined up by the potential at its inner atoms. They are the bulk material's, and lack a thin layer's confinement, though a monolayer's are those of the lone sheet. A crystal's have r²SCAN's shift from spin–orbit coupling, which nothing else has, and a glass's lie in the tails of its bands. No energy has vibrations or temperature.", "known_errors": "Against 10 measured activation energies of H₂'s reaction with dangling bonds and of the H's loss, with zero-point terms, HSE06 was 0.35 eV off on average (16% of their size). That missed our marks, but beat predicting no change between like cases. The others' mean misses were: HISS 0.36 eV (17%), r²SCAN 0.39 eV (18%). At the Si and Ge of a channel, its barriers counted from H₂ in the gas were on average 0.33 eV too low (21%), and its energies to free an H atom 0.48 eV too high (18%). Some of the measured barriers count from H₂ dissolved in the oxide, which could move that first error by 0.1 eV (6%) either way. Those are all in Si, SiGe, SiC or SiO₂, and no other material's, passivant's or step's energy was checked. r²SCAN's anharmonic X–H stretches were on average 2.6% from 12 measured ones, some of them on free surfaces. That failed our check, as it did no better between like cases than predicting no change. Against 10 measured levels of dangling bonds at Si and SiC under SiO₂, HSE06 was 0.58 eV off on average (28% of the gap). That failed our check, as it did no better between like cases than predicting no change. On Si its +1/0 levels were on average 0.31 eV too low (28%), and its 0/−1 levels 0.13 eV too high (12%). On SiC those of a C adatom over a second-layer C, which may not be the measured centre, were 2.01 eV too high (62%). Against 46 measured levels of main-group defects in bulk crystals, placed in the middle of such stacks' channels, HSE06 gave a value for 43, and was 0.13 eV off on average (7% of the gap). That missed our marks, but beat predicting no change between like cases. Against 24 measured levels of transition metals placed likewise, HSE06 was 0.18 eV off on average (13% of the gap). That passed our check. Against 9 measured levels in insulators, which are less surely assigned, HSE06 gave a value for 7, and was 0.54 eV off on average (8% of the insulator's calculated gap), mostly too low. That missed our marks, but beat predicting no change between like cases. Against 36 measured valence offsets at insulators, HSE06 was 0.73 eV off on average (36% of their size), mostly too low. That missed our marks, but beat predicting no change between like cases. HSE06's isotropic hyperfine couplings were a median of 22% from 9 measured ones. That missed our marks, but beat predicting no change between like cases. A 4×4 k-mesh moved r²SCAN's formation energies of seven defects by up to 0.03 eV (about 1%) in a stack on Si that is 12 Å wide, and a Si vacancy's by 0.18 eV (about 5%) in one of 11 Å. The search for forms had one round unless the method says two, and it can miss a lower one, above all in a glass. After one round, a harder search put some charge over 0.1 eV lower in r²SCAN in 18 of 70 random defects, by 0.55 eV on average (19% of those formation energies) and up to 1.3. After two, a third round did so in 8 of 50 others, by 0.47 eV on average (23% of those formation energies) and up to 1.0. A state with fewer than two unpaired electrons had our DFT code's light search for lower electronic states, and its standard one lowered none of 180 such states. In 139 defects, VASP's r²SCAN levels on the same structures differed by 0.02 eV on average (0.8% of the first layer's HSE06 gap). In 73 cases drawn at random, a wider search from another seed found a passivated form over 0.1 eV lower in r²SCAN for 21, by up to 3.44 eV (74% of its binding energy). In 69 cases, VASP's r²SCAN binding energy on the same structures differed by 0.03 eV on average (0.5%).", "notes": ["In HSE06's charge +4 the passivant has left the vacancy's neighbours, and bonds only to O157 and O190. The vacancy has itself moved or spread, so that charge's energies and levels include a rearrangement, which the bare defect's may lack. ", "In HSE06's charge +3 the passivant has left the vacancy's neighbours, and bonds only to O134 and O142. That charge's energies and levels are those of the open vacancy with the passivant beside it.", "The lone interstitial: In HSE06's charge +2 it brings the new bonds La6–O176, La19–O168, La20–O73, La31–O89, La31–H196, La34–O62 and O158–H196. In HSE06's charge +1 it brings the new bonds La3–O62, La3–O134, La6–O176, La19–O168, La23–O178, La28–O41, La33–O170, La34–O62 and O41–H196. In HSE06's charge −1 it brings the new bonds La3–H196, La17–O89, La24–H196, La31–H196 and La34–H196. ", "Where a charge has rebonded, that goes into its binding and reaction energies too.", "Bare: In r²SCAN the search found a lower electronic state for charge 0, whose energy is given without a relaxation of its own.", "Bare: In HSE06's charge +2 every held start rebonded, so that the defect left the site at which it was made, or spread into the glass. A level to a charge that stayed includes that rearrangement, which needn't be undone when the carrier returns.", "Bare: In r²SCAN charge +1 lies 0.52 eV lower, by its relaxation alone, once the defect has moved to a site nearby, which isn't counted here.", "Bare: In charge +2 and 0 the atoms ended in different forms in HSE06 and r²SCAN, so part of their difference is one of structure.", "Bare: No vacancy was annealed. An ionic glass can close up around an ionised one, so charge +2 may reach lower forms, which would raise its levels. In two bulk cells of amorphous IGZO, anneals gained 0.5 to 0.9 eV, though much of that may have been the glass's own ageing.", "Bare: A level within about 1 eV of an edge of amorphous La₂O₃ may be that of a carrier which the glass traps by itself, beside the defect.", "With the passivant: In HSE06's charge +4 every held start rebonded, so that the defect left the site at which it was made, or spread into the glass. A level to a charge that stayed includes that rearrangement, which needn't be undone when the carrier returns.", "With the passivant: In HSE06 these atoms have left their sites in the clean stack, by up to 1.7 Å: in charge +3, +2 and +1, O134. The energies and levels of such a charge include that rearrangement.", "With the passivant: In charge +4 the atoms ended in different forms in HSE06 and r²SCAN, so part of their difference is one of structure.", "With the passivant: In HSE06's charge +2 and +1 the stack has rebonded well beyond the defect, and an atom over 5 Å away has moved by over 1 Å. Its energy and levels include that rearrangement.", "With the passivant: r²SCAN has charge −1 lowest in part or all of the gap, and no HSE06 run of it stayed at the defect. So the other functionals' lowest held charges may not be the stable ones.", "With the passivant: In HSE06 the far atoms' potential fits the model of charge +4 poorly, so its correction is less sure.", "With the passivant: In charge +4 it lies 0.7 Å into the amorphous La₂O₃ from interface 1, amorphous La₂O₃ under amorphous SiO₂.", "With the passivant: In charge +3 it lies 3.1 Å into the amorphous La₂O₃ from interface 1, amorphous La₂O₃ under amorphous SiO₂.", "Bare: In HSE06's charge +2 the atoms that have moved or rebonded reach nearly or right across the cell, so that form may need its own periodic images. "], "conventions": "Edges, levels and orbitals count from each functional's own valence edge of amorphous La₂O₃, where that layer comes nearest to the bare defect, though a lone interstitial inside that layer counts from the edge at its own place. A built-in field makes that edge vary with depth, which moves any energy that changes the charge. A binding energy is what it takes to remove the passivant, and a reaction energy is negative where passivation gives energy off. An energy at an edge or at mid-gap has the Fermi level there in amorphous La₂O₃, and each defect in its lowest held charge. Atoms keep their numbers in the clean stack, added ones follow those, and z runs across the layers. Each near atom is at its periodic image nearest the defect, so a bond may cross the cell's edge. An IAO charge is an atom's charge in our DFT code's intrinsic atomic orbitals.", "band_edges_eV": {"HSE06": {"amorphous La₂O₃": {"valence": 0.0, "conduction": 4.72}, "amorphous SiO₂": {"valence": -2.08, "conduction": 5.39}}, "HISS": {"amorphous La₂O₃": {"valence": 0.0, "conduction": 5.35}, "amorphous SiO₂": {"valence": -2.36, "conduction": 6.18}}, "TASK": {"amorphous La₂O₃": {"valence": 0.0, "conduction": 4.85}, "amorphous SiO₂": {"valence": -2.14, "conduction": 6.35}}, "r²SCAN": {"amorphous La₂O₃": {"valence": 0.0, "conduction": 3.73}, "amorphous SiO₂": {"valence": -1.87, "conduction": 4.49}}}, "binding_energy_eV": {"against 2 free H atoms": {"with both in charge +2": {"HSE06": 4.82, "HISS": 4.99, "r²SCAN": 5.07}, "with both in charge +1": {"HSE06": 5.36, "HISS": 5.55, "r²SCAN": 5.59}, "with both in charge 0": {"HSE06": 6.88, "HISS": 7.07, "r²SCAN": 7.12}, "at the valence edge": {"HSE06": 9.94, "HISS": 11.03, "r²SCAN": 8.54}, "at mid-gap": {"HSE06": 5.21, "HISS": 5.67, "r²SCAN": 5.07}, "at the conduction edge": {"HSE06": 6.88, "HISS": 7.07, "r²SCAN": 7.34}}, "against 2 separate atoms of interstitial H, as found at one place 5.5 Å into the amorphous La₂O₃": {"at the valence edge, where HSE06 gives that the charge +2": {"r²SCAN": -1.41}, "at mid-gap, where HSE06 gives that the charge +1": {"r²SCAN": -1.14}, "at the conduction edge, where HSE06 gives that the charge −1": {"HSE06": -0.57, "r²SCAN": 0.09}}}, "reaction_energy_at_mid-gap_eV": {"exchanging atoms with H₂ molecules": {"HSE06": -0.68, "HISS": -1.15, "r²SCAN": -0.4}}, "effect on the gap of amorphous La₂O₃": {"bare, it has a deep level in the gap, with a charge that has rebonded; with the passivant, it has a deep level in the gap, with a charge that has rebonded, but in charge +4 the passivant has left the vacancy": ["HSE06", "HISS", "TASK", "r²SCAN"]}, "lowest_held_charges_as_the_Fermi_level_rises_through_that_gap": {"bare": {"HSE06": ["+2", "0"], "HISS": ["+2", "0"], "TASK": ["+2", "0"], "r²SCAN": ["+2", "0"]}, "passivated": {"HSE06": ["+4", "+2", "0"], "HISS": ["+4", "+2", "0"], "TASK": ["+4", "+2", "0"], "r²SCAN": ["+4", "+2", "0", "−1"]}}, "charge_transition_levels_eV": {"bare": {"+2/+1, which are never the lowest together in HSE06": {"HSE06": 4.37, "HISS": 4.89, "TASK": 4.23, "r²SCAN": 3.6}, "+2/0": {"HSE06": 4.25, "HISS": 4.78, "TASK": 4.13, "r²SCAN": 3.52}, "+1/0, which are never the lowest together in HSE06": {"HSE06": 4.13, "HISS": 4.67, "TASK": 4.03, "r²SCAN": 3.43}}, "passivated": {"+4/+3, which are never the lowest together in HSE06": {"HSE06": 3.56, "HISS": 4.04, "TASK": 2.91}, "+4/+2": {"HSE06": 2.56, "HISS": 3.02, "TASK": 1.8, "r²SCAN": 1.73}, "+3/+2, which are never the lowest together in HSE06": {"HSE06": 1.55, "HISS": 1.99, "TASK": 0.7}, "+2/+1, which are never the lowest together in HSE06": {"HSE06": 3.83, "HISS": 4.33, "TASK": 3.56, "r²SCAN": 3.09}, "+2/0": {"HSE06": 3.22, "HISS": 3.74, "TASK": 2.7, "r²SCAN": 2.49}, "+1/0, which are never the lowest together in HSE06": {"HSE06": 2.61, "HISS": 3.15, "TASK": 1.83, "r²SCAN": 1.89}, "0/−1": {"r²SCAN": 3.52}}}, "agreement_of_the_functionals": {"spread_of_the_binding_energy_at_mid-gap": "0.60 eV, or 12% of HSE06's binding energy", "all_give_the_reaction_with_the_elements_one_sign": true}, "bare_at_mid-gap_in_HSE06": [{"charge": "+2", "net_spin_moment_mu_B": 0, "atoms": [{"atom": "La36", "bonds_angstrom": {"O126": 2.27, "O157": 2.449, "O151": 2.453, "O181": 2.56, "O54": 2.633, "O70": 2.634, "O60": 2.756}, "iao_charge": 1.24, "iao_charge_in_the_clean_stack": 1.21}, {"atom": "La24", "bonds_angstrom": {"O48": 2.365, "O142": 2.369, "O131": 2.397, "O126": 2.473, "O187": 2.656, "O181": 2.816, "O62": 2.985}, "iao_charge": 1.2, "iao_charge_in_the_clean_stack": 1.19}, {"atom": "La34", "bonds_angstrom": {"O89": 2.323, "O190": 2.393, "O62": 2.475, "O63": 2.482, "O126": 2.491, "O64": 2.853}, "iao_charge": 1.19, "iao_charge_in_the_clean_stack": 1.2}, {"atom": "La31", "bonds_angstrom": {"O85": 2.272, "O142": 2.31, "O79": 2.503, "O158": 2.534, "O70": 2.747}, "iao_charge": 1.22, "iao_charge_in_the_clean_stack": 1.21}, {"atom": "La1", "bonds_angstrom": {"O70": 2.239, "O167": 2.293, "O64": 2.374, "O157": 2.432, "O84": 2.55}, "iao_charge": 1.15, "iao_charge_in_the_clean_stack": 1.08}, {"atom": "O126", "bonds_angstrom": {"La36": 2.27, "La24": 2.473, "La34": 2.491}, "bond_angles_degrees": [102.5, 106.9, 141.1], "iao_charge": -0.76, "iao_charge_in_the_clean_stack": -0.71}, {"atom": "La8", "bonds_angstrom": {"O132": 2.296, "O153": 2.323, "O81": 2.436, "O66": 2.443, "O178": 2.608, "O56": 2.837}, "iao_charge": 1.09, "iao_charge_in_the_clean_stack": 1.1}, {"atom": "O168", "bonds_angstrom": {"La12": 2.308, "La3": 2.407, "La11": 2.587}, "bond_angles_degrees": [94.4, 111.0, 135.4], "iao_charge": -0.77, "iao_charge_in_the_clean_stack": -0.77}], "distances_across_the_defect_angstrom": {"La36–La24": 3.7, "La24–La34": 3.99, "La24–La31": 4.15, "La36–La31": 4.2, "La36–La34": 4.49, "La34–La31": 4.67}, "new_bonds_angstrom": {"La2–O160": 2.95, "La8–O81": 2.44, "La14–O56": 2.9, "La14–O176": 3.14, "La18–O55": 2.99, "La20–O73": 2.57, "La24–O126": 2.47, "La31–O79": 2.5, "La34–O62": 2.48, "La36–O126": 2.27}, "broken_bonds_angstrom": {"La1–O126": 3.58, "La8–O168": 3.29, "La10–O81": 3.44, "La14–O79": 4.09, "La20–O126": 5.47, "La27–O55": 3.59, "La31–O126": 3.28, "La33–O81": 3.45}, "largest_move_of_a_host_atom_angstrom": {"within 5 Å": 2.99, "beyond": 1.14}, "included_correction_for_periodic_images_eV": 0.04}], "passivated_in_HSE06": [{"charge": "+4", "net_spin_moment_mu_B": 0, "atoms": [{"atom": "H196", "bonds_angstrom": {"O157": 0.965}, "iao_charge": 0.41}, {"atom": "H197", "bonds_angstrom": {"O190": 0.965}, "iao_charge": 0.36}, {"atom": "La36", "bonds_angstrom": {"O126": 2.336, "O142": 2.407, "O151": 2.432, "O70": 2.507, "O54": 2.554, "O181": 2.592, "O157": 2.993, "O60": 3.115}, "iao_charge": 1.21, "iao_charge_in_the_clean_stack": 1.21}, {"atom": "La24", "bonds_angstrom": {"O131": 2.257, "O142": 2.348, "O48": 2.482, "O187": 2.57, "O62": 2.621, "O181": 2.757}, "iao_charge": 1.19, "iao_charge_in_the_clean_stack": 1.19}, {"atom": "La34", "bonds_angstrom": {"O126": 2.231, "O89": 2.303, "O63": 2.439, "O62": 2.472, "O190": 2.527}, "iao_charge": 1.17, "iao_charge_in_the_clean_stack": 1.2}, {"atom": "La31", "bonds_angstrom": {"O79": 2.376, "O85": 2.4, "O158": 2.421, "O142": 2.496, "O70": 2.5}, "iao_charge": 1.2, "iao_charge_in_the_clean_stack": 1.21}, {"atom": "La6", "bonds_angstrom": {"O76": 2.35, "O188": 2.373, "O53": 2.422, "O154": 2.453, "O39": 2.506, "O176": 2.778, "O138": 2.984}, "iao_charge": 1.26, "iao_charge_in_the_clean_stack": 1.23}, {"atom": "O137", "bonds_angstrom": {"La29": 2.349, "La16": 2.37, "La22": 2.485}, "bond_angles_degrees": [94.5, 99.1, 154.4], "iao_charge": -0.75, "iao_charge_in_the_clean_stack": -0.79}], "distances_across_the_defect_angstrom": {"La36–La31": 3.71, "La36–La24": 3.79, "La36–La34": 4.13, "La24–La34": 4.16, "La34–La31": 4.41, "La24–La31": 4.69}, "new_bonds_angstrom": {"La2–O160": 3.14, "La6–O176": 2.78, "La7–O166": 2.81, "La8–O81": 2.69, "La9–O49": 2.94, "La17–O79": 2.55, "La19–O168": 2.5, "La20–O73": 2.58, "La23–O139": 2.55, "La25–O64": 2.77, "La31–O79": 2.38, "La32–O86": 2.71, "La34–O62": 2.47, "La36–O126": 2.34, "La36–O142": 2.41, "O157–H196": 0.96, "O190–H197": 0.96}, "broken_bonds_angstrom": {"La6–O137": 3.56, "La8–O168": 3.4, "La11–O168": 3.2, "La14–O79": 4.58, "La19–O177": 3.3, "La20–O126": 4.99, "La23–O81": 3.18, "La27–O142": 3.96, "La31–O126": 3.52, "La32–O139": 4.12, "La34–O64": 4.02}, "largest_move_of_a_host_atom_angstrom": {"within 5 Å": 2.26, "beyond": 1.43}, "included_correction_for_periodic_images_eV": 0.36, "near_atoms_angstrom": {"O70": [1.18, -0.7, 0.01], "O126": [-0.87, 1.07, 0.72], "La36": [-0.88, -1.18, 1.36], "La1": [1.4, 1.44, 0.94], "La31": [0.02, -0.67, -2.2], "O142": [-1.92, -1.39, -0.8], "O157": [0.7, 0.47, 3.29], "La34": [-2.51, 2.3, -0.16], "O151": [0.87, -2.6, 2.26], "O89": [-1.61, 2.32, -2.28], "O54": [-0.78, -3.61, 0.58], "La7": [3.05, -2.07, 1.25], "O84": [3.04, 0.27, 2.47], "H196": [-0.02, 0.76, 3.86], "O85": [1.6, -2.31, -2.97], "O158": [0.51, 0.82, -4.04], "O167": [3.57, 2.38, 0.47], "O79": [-1.17, -2.22, -3.57], "O181": [-3.16, -2.22, 2.03], "La24": [-4.23, -1.48, -0.4], "O63": [-3.47, 2.23, 2.08], "O177": [3.78, -2.57, -0.79], "O60": [-1.38, -1.07, 4.43], "H197": [-1.0, 4.69, 0.06], "O62": [-4.67, 1.1, -0.35], "O134": [3.97, 0.6, -3.18], "O190": [-1.95, 4.76, -0.06], "La12": [4.35, 2.47, -1.76], "O48": [-3.71, -3.91, -0.35], "La28": [4.0, -1.75, -3.18], "La15": [5.27, 1.39, 1.8], "O131": [-4.83, -2.21, -2.45], "O187": [-5.48, -1.1, 1.82], "La16": [-4.67, 0.29, -6.75], "La29": [2.32, 1.78, -8.44], "O137": [4.57, -7.96], "O76": [-3.85, -1.06, -8.46], "O39": [3.94, -2.39, -8.74], "La22": [5.18, 3.7, -7.59], "O53": [-4.11, 0.75, -10.71], "La6": [-5.4, -1.23, -10.21], "O176": [-4.76, -3.93, -10.01], "O188": [-3.38, -2.0, -11.18], "O154": [4.23, -2.67, -11.66], "O138": [4.09, -0.31, -12.62]}}, {"charge": "+3", "net_spin_moment_mu_B": 1, "atoms": [{"atom": "H196", "bonds_angstrom": {"O134": 0.978, "La12": 2.625, "La18": 2.748}, "bond_angles_degrees": [92.8, 110.7, 116.1], "iao_charge": 0.35}, {"atom": "H197", "bonds_angstrom": {"O142": 0.99}, "iao_charge": 0.28}, {"atom": "La36", "bonds_angstrom": {"O151": 2.313, "O157": 2.337, "O70": 2.368, "O181": 2.65, "O60": 2.693, "O54": 2.882}, "iao_charge": 1.13, "iao_charge_in_the_clean_stack": 1.21}, {"atom": "La24", "bonds_angstrom": {"O48": 2.237, "O131": 2.287, "O187": 2.476, "O142": 2.482, "O181": 2.717}, "iao_charge": 1.1, "iao_charge_in_the_clean_stack": 1.19}, {"atom": "La34", "bonds_angstrom": {"O190": 2.208, "O89": 2.459, "O63": 2.529, "O62": 2.568, "O126": 2.737, "O64": 2.766}, "iao_charge": 1.12, "iao_charge_in_the_clean_stack": 1.2}, {"atom": "La31", "bonds_angstrom": {"O85": 2.344, "O158": 2.408, "O126": 2.5, "O142": 2.54, "O79": 2.617, "O70": 2.626, "O134": 2.893}, "iao_charge": 1.19, "iao_charge_in_the_clean_stack": 1.21}, {"atom": "La8", "bonds_angstrom": {"O132": 2.279, "O153": 2.313, "O66": 2.371, "O81": 2.436, "O56": 2.774, "O195": 2.949, "O168": 3.046}, "iao_charge": 1.06, "iao_charge_in_the_clean_stack": 1.1}, {"atom": "O178", "bonds_angstrom": {"La3": 2.305, "La20": 2.387, "La10": 2.533, "La35": 2.68}, "bond_angles_degrees": [91.0, 101.9, 103.5, 105.0, 109.4, 139.4], "iao_charge": -0.71, "iao_charge_in_the_clean_stack": -0.75}], "distances_across_the_defect_angstrom": {"La36–La24": 4.14, "La36–La31": 4.37, "La24–La34": 4.54, "La34–La31": 4.55, "La36–La34": 4.61, "La24–La31": 4.92}, "new_bonds_angstrom": {"La2–O160": 2.86, "La8–O81": 2.44, "La12–H196": 2.62, "La14–O56": 2.86, "La17–O89": 2.47, "La18–O55": 2.37, "La18–H196": 2.75, "La19–O168": 2.52, "La31–O79": 2.62, "La31–O134": 2.89, "La34–O62": 2.57, "La35–O178": 2.68, "O134–H196": 0.98, "O142–H197": 0.99}, "broken_bonds_angstrom": {"La8–O178": 3.71, "La10–O81": 3.24, "La14–O79": 4.15, "La17–O142": 4.19, "La18–O134": 3.3, "La24–O62": 3.38, "La27–O55": 3.89, "La33–O81": 3.44}, "largest_move_of_a_host_atom_angstrom": {"within 5 Å": 1.36, "beyond": 0.94}, "hirshfeld_spins": {"La36": 0.27, "La34": 0.19, "La24": 0.15, "H197": 0.1}, "hyperfine_couplings_MHz": [{"atom": "La36", "isotope": "La-139", "isotropic": 412.8, "principal_values": [382.1, 387.1, 469.2]}, {"atom": "La34", "isotope": "La-139", "isotropic": 186.1, "principal_values": [158.9, 160.6, 238.9]}, {"atom": "La24", "isotope": "La-139", "isotropic": 173.6, "principal_values": [159.7, 162.2, 199.0]}, {"atom": "O142", "isotope": "O-17", "isotropic": -60.4, "principal_values": [-84.4, -48.7, -48.2]}], "localised_orbitals": [{"eV": 2.7, "spin": "up", "filling": 1.0, "share_on_the_near_atoms": 0.9, "largest_shares": {"H197": 0.36, "La36": 0.17, "La34": 0.1, "La24": 0.07}}, {"eV": 4.41, "spin": "down", "filling": 0.0, "share_on_the_near_atoms": 0.54, "largest_shares": {"H197": 0.11, "La3": 0.09, "La12": 0.06, "La36": 0.06}}, {"eV": 4.57, "spin": "down", "filling": 0.0, "share_on_the_near_atoms": 0.65, "largest_shares": {"H197": 0.16, "La36": 0.1, "La3": 0.06, "La34": 0.06}}, {"eV": 4.88, "spin": "up", "filling": 0.0, "share_on_the_near_atoms": 0.47, "largest_shares": {"La36": 0.11, "La3": 0.06, "La34": 0.05, "La24": 0.05}}], "included_correction_for_periodic_images_eV": -0.06}, {"charge": "+2", "net_spin_moment_mu_B": 0, "atoms": [{"atom": "H196", "bonds_angstrom": {"O134": 0.976, "La12": 2.622}, "bond_angles_degrees": [83.2], "iao_charge": 0.35}, {"atom": "H197", "bonds_angstrom": {"La36": 2.371, "La34": 2.532, "La24": 2.541}, "bond_angles_degrees": [107.3, 113.9, 138.7], "iao_charge": -0.33}, {"atom": "La36", "bonds_angstrom": {"O151": 2.335, "O157": 2.337, "O70": 2.359, "H197": 2.371, "O181": 2.612, "O60": 2.687, "O54": 2.908}, "iao_charge": 1.21, "iao_charge_in_the_clean_stack": 1.21}, {"atom": "La24", "bonds_angstrom": {"O142": 2.231, "O48": 2.343, "O131": 2.373, "H197": 2.541, "O187": 2.61, "O181": 2.762}, "iao_charge": 1.13, "iao_charge_in_the_clean_stack": 1.19}, {"atom": "La34", "bonds_angstrom": {"O190": 2.241, "O89": 2.46, "H197": 2.532, "O63": 2.546, "O62": 2.572, "O126": 2.638, "O64": 2.774}, "iao_charge": 1.19, "iao_charge_in_the_clean_stack": 1.2}, {"atom": "La31", "bonds_angstrom": {"O142": 2.3, "O85": 2.378, "O158": 2.502, "O126": 2.516, "O70": 2.637, "O79": 2.756}, "iao_charge": 1.18, "iao_charge_in_the_clean_stack": 1.21}, {"atom": "La8", "bonds_angstrom": {"O132": 2.278, "O153": 2.287, "O66": 2.363, "O81": 2.459, "O56": 2.867, "O195": 2.916, "O168": 2.95}, "iao_charge": 1.05, "iao_charge_in_the_clean_stack": 1.1}, {"atom": "O178", "bonds_angstrom": {"La3": 2.317, "La20": 2.381, "La10": 2.525, "La35": 2.677}, "bond_angles_degrees": [92.1, 102.2, 102.9, 105.2, 108.5, 139.9], "iao_charge": -0.71, "iao_charge_in_the_clean_stack": -0.75}], "distances_across_the_defect_angstrom": {"La36–La24": 3.96, "La36–La31": 4.24, "La24–La34": 4.25, "La24–La31": 4.3, "La34–La31": 4.38, "La36–La34": 4.59}, "new_bonds_angstrom": {"La1–O134": 3.01, "La2–O160": 2.89, "La8–O81": 2.46, "La12–H196": 2.62, "La14–O56": 2.84, "La17–O89": 2.5, "La18–O55": 2.35, "La19–O168": 2.79, "La24–H197": 2.54, "La31–O79": 2.76, "La34–O62": 2.57, "La34–H197": 2.53, "La35–O178": 2.68, "La36–H197": 2.37, "O134–H196": 0.98}, "broken_bonds_angstrom": {"La8–O178": 3.76, "La14–O79": 3.96, "La17–O142": 3.91, "La18–O134": 3.44, "La24–O62": 3.23, "La27–O55": 3.92, "La33–O81": 3.47}, "largest_move_of_a_host_atom_angstrom": {"within 5 Å": 1.45, "beyond": 1.06}, "localised_orbitals": [{"eV": -0.2, "spin": "both", "filling": 1.0, "share_on_the_near_atoms": 0.77, "largest_shares": {"H197": 0.47, "O142": 0.11}}], "included_correction_for_periodic_images_eV": -0.08}, {"charge": "+1", "net_spin_moment_mu_B": 1, "atoms": [{"atom": "H196", "bonds_angstrom": {"O134": 0.976, "La12": 2.643}, "bond_angles_degrees": [86.6], "iao_charge": 0.35}, {"atom": "H197", "bonds_angstrom": {"La36": 2.366, "La34": 2.532, "La24": 2.543}, "bond_angles_degrees": [107.5, 114.0, 138.4], "iao_charge": -0.33}, {"atom": "La36", "bonds_angstrom": {"O70": 2.328, "O157": 2.342, "O151": 2.342, "H197": 2.366, "O181": 2.62, "O60": 2.703, "O54": 2.887}, "iao_charge": 1.19, "iao_charge_in_the_clean_stack": 1.21}, {"atom": "La24", "bonds_angstrom": {"O142": 2.227, "O48": 2.34, "O131": 2.359, "H197": 2.543, "O187": 2.617, "O181": 2.791}, "iao_charge": 1.12, "iao_charge_in_the_clean_stack": 1.19}, {"atom": "La34", "bonds_angstrom": {"O190": 2.246, "O89": 2.453, "H197": 2.532, "O62": 2.547, "O63": 2.559, "O126": 2.587, "O64": 2.84}, "iao_charge": 1.18, "iao_charge_in_the_clean_stack": 1.2}, {"atom": "La31", "bonds_angstrom": {"O142": 2.313, "O85": 2.369, "O158": 2.485, "O126": 2.521, "O70": 2.664, "O79": 2.712}, "iao_charge": 1.17, "iao_charge_in_the_clean_stack": 1.21}, {"atom": "La8", "bonds_angstrom": {"O132": 2.28, "O153": 2.28, "O66": 2.372, "O81": 2.477, "O195": 2.793, "O168": 2.859, "O56": 2.916}, "iao_charge": 1.04, "iao_charge_in_the_clean_stack": 1.1}, {"atom": "O178", "bonds_angstrom": {"La20": 2.357, "La3": 2.397, "La10": 2.526, "La35": 2.593}, "bond_angles_degrees": [94.8, 102.8, 102.9, 106.0, 106.5, 139.0], "iao_charge": -0.72, "iao_charge_in_the_clean_stack": -0.75}], "distances_across_the_defect_angstrom": {"La36–La24": 3.96, "La24–La34": 4.26, "La36–La31": 4.26, "La24–La31": 4.33, "La34–La31": 4.37, "La36–La34": 4.58}, "new_bonds_angstrom": {"La1–O134": 2.82, "La2–O160": 2.91, "La8–O81": 2.48, "La12–H196": 2.64, "La14–O56": 2.76, "La17–O89": 2.5, "La18–O55": 2.39, "La19–O168": 2.6, "La24–H197": 2.54, "La31–O79": 2.71, "La34–O62": 2.55, "La34–H197": 2.53, "La35–O178": 2.59, "La36–H197": 2.37, "O134–H196": 0.98}, "broken_bonds_angstrom": {"La8–O178": 3.84, "La14–O79": 3.99, "La16–O55": 3.52, "La17–O142": 3.96, "La18–O134": 3.43, "La24–O62": 3.26, "La27–O55": 4.06, "La33–O81": 3.44}, "largest_move_of_a_host_atom_angstrom": {"within 5 Å": 1.61, "beyond": 1.07}, "hirshfeld_spins": {"La3": 0.21, "La18": 0.18, "La12": 0.18, "La16": 0.1}, "hyperfine_couplings_MHz": [{"atom": "La3", "isotope": "La-139", "isotropic": 235.5, "principal_values": [213.5, 217.2, 275.9]}, {"atom": "La18", "isotope": "La-139", "isotropic": 190.8, "principal_values": [171.6, 174.4, 226.3]}, {"atom": "La12", "isotope": "La-139", "isotropic": 171.4, "principal_values": [153.1, 154.6, 206.6]}, {"atom": "La16", "isotope": "La-139", "isotropic": 79.0, "principal_values": [69.5, 70.7, 96.9]}], "localised_orbitals": [{"eV": -0.07, "spin": "up", "filling": 1.0, "share_on_the_near_atoms": 0.76, "largest_shares": {"H197": 0.47, "O142": 0.11}}, {"eV": -0.07, "spin": "down", "filling": 1.0, "share_on_the_near_atoms": 0.76, "largest_shares": {"H197": 0.47, "O142": 0.11}}, {"eV": 3.27, "spin": "up", "filling": 1.0, "share_on_the_near_atoms": 0.44, "largest_shares": {"La3": 0.17, "La18": 0.14, "La12": 0.14, "O55": 0.07}}, {"eV": 5.48, "spin": "up", "filling": 0.0, "share_on_the_near_atoms": 0.4, "largest_shares": {"La36": 0.09, "La24": 0.06, "H197": 0.06, "La13": 0.03}}, {"eV": 5.48, "spin": "down", "filling": 0.0, "share_on_the_near_atoms": 0.46, "largest_shares": {"La36": 0.12, "H197": 0.07, "La24": 0.05, "La3": 0.04}}], "included_correction_for_periodic_images_eV": -0.07}, {"charge": "0", "net_spin_moment_mu_B": 0, "atoms": [{"atom": "H196", "bonds_angstrom": {"La7": 2.57, "La1": 2.656, "La12": 2.67}, "bond_angles_degrees": [91.0, 92.0, 165.5], "iao_charge": -0.33}, {"atom": "H197", "bonds_angstrom": {"La36": 2.456, "La24": 2.524, "La34": 2.665}, "bond_angles_degrees": [110.6, 113.1, 130.8], "iao_charge": -0.33}, {"atom": "La36", "bonds_angstrom": {"O70": 2.342, "O151": 2.349, "O157": 2.381, "H197": 2.456, "O181": 2.531, "O54": 2.579, "O60": 2.718}, "iao_charge": 1.18, "iao_charge_in_the_clean_stack": 1.21}, {"atom": "La24", "bonds_angstrom": {"O131": 2.296, "O142": 2.41, "O48": 2.421, "H197": 2.524, "O62": 2.559, "O187": 2.612, "O181": 3.11}, "iao_charge": 1.14, "iao_charge_in_the_clean_stack": 1.19}, {"atom": "La34", "bonds_angstrom": {"O89": 2.207, "O190": 2.318, "O63": 2.559, "O126": 2.56, "O64": 2.619, "H197": 2.665, "O62": 3.132}, "iao_charge": 1.17, "iao_charge_in_the_clean_stack": 1.2}, {"atom": "La31", "bonds_angstrom": {"O142": 2.354, "O85": 2.415, "O70": 2.445, "O126": 2.469, "O158": 2.563}, "iao_charge": 1.16, "iao_charge_in_the_clean_stack": 1.21}], "distances_across_the_defect_angstrom": {"La36–La31": 4.03, "La36–La24": 4.09, "La24–La31": 4.14, "La34–La31": 4.24, "La24–La34": 4.33, "La36–La34": 4.66}, "new_bonds_angstrom": {"La1–H196": 2.66, "La7–H196": 2.57, "La12–H196": 2.67, "La24–H197": 2.52, "La34–H197": 2.67, "La36–H197": 2.46}, "largest_move_of_a_host_atom_angstrom": {"within 5 Å": 0.44, "beyond": 0.16}, "localised_orbitals": [{"eV": 0.24, "spin": "both", "filling": 1.0, "share_on_the_near_atoms": 0.86, "largest_shares": {"H196": 0.5, "O62": 0.09}}, {"eV": 5.24, "spin": "both", "filling": 0.0, "share_on_the_near_atoms": 0.48, "largest_shares": {"H197": 0.1, "La36": 0.09, "La34": 0.05, "La4": 0.04}}], "included_correction_for_periodic_images_eV": 0.0}], "hydrogen's_vibrations_in_r²SCAN": {"charge": "+4", "stretches_with_only_that_bond's_atoms_moving_per_cm": [{"bond": "O190–H197", "length_angstrom": 0.97, "with_H": {"harmonic": 3684, "anharmonic_fundamental": 3503}, "with_D": {"harmonic": 2682, "anharmonic_fundamental": 2586}}], "harmonic_modes_of_its_H_with_all_other_atoms_held_per_cm": [536, 598, 771, 927, 3580, 3586], "their_zero_point_energy_eV": {"H": 0.62, "D": 0.438}}, "higher_forms_with_the_passivant": {"charge +4": {"r²SCAN": [{"eV_higher": 0.03, "net_spin_moment_mu_B": 0, "new_bonds_angstrom": {"La2–O160": 2.98, "La6–O176": 2.76, "La7–O166": 2.78, "La8–O81": 2.8, "La17–O79": 2.61, "La23–O139": 2.6, "La25–O64": 2.79, "La31–O79": 2.38, "La32–O86": 2.81, "La36–O126": 2.33, "La36–O142": 2.44, "O157–H196": 0.97, "O190–H197": 0.97}, "broken_bonds_angstrom": {"La6–O137": 3.52, "La8–O168": 3.26, "La14–O79": 4.59, "La19–O177": 3.22, "La20–O126": 4.99, "La27–O142": 3.96, "La31–O126": 3.55, "La32–O139": 4.0, "La34–O64": 3.97}}, {"eV_higher": 0.51, "net_spin_moment_mu_B": 0, "new_bonds_angstrom": {"La2–O160": 2.84, "La7–O166": 2.83, "La8–O81": 2.4, "La14–O176": 3.0, "La18–O55": 2.79, "La20–H196": 2.56, "La25–O64": 2.76, "La31–O79": 2.44, "La31–H196": 2.71, "La36–O126": 2.32, "O89–H196": 0.98, "O157–H197": 0.97}, "broken_bonds_angstrom": {"La8–O168": 3.42, "La8–O195": 3.49, "La10–O81": 3.34, "La14–O79": 4.19, "La20–O126": 5.29, "La27–O55": 3.72, "La31–O126": 3.52, "La33–O81": 3.41, "La34–O64": 3.9}}, {"eV_higher": 0.96, "net_spin_moment_mu_B": 0, "new_bonds_angstrom": {"La2–O160": 2.81, "La4–O88": 2.57, "La8–O81": 2.4, "La10–O195": 2.81, "La14–O56": 2.82, "La14–O176": 3.02, "La18–O55": 2.44, "La24–O126": 2.65, "La31–O79": 2.46, "La34–H197": 2.65, "La36–H196": 2.5, "O63–H197": 0.99, "O126–H196": 0.98}, "broken_bonds_angstrom": {"La1–O126": 3.58, "La7–O70": 3.63, "La8–O168": 3.52, "La8–O195": 3.26, "La10–O81": 3.41, "La14–O79": 4.19, "La18–O88": 3.93, "La19–O168": 3.53, "La20–O126": 5.74, "La22–O137": 3.22, "La27–O55": 3.73, "La31–O126": 3.98, "La33–O81": 3.42}}]}, "charge +2": {"r²SCAN": [{"eV_higher": 0.06, "net_spin_moment_mu_B": 0, "new_bonds_angstrom": {"La2–O160": 2.99, "La4–O88": 2.53, "La8–O81": 2.43, "La11–O195": 3.03, "La18–O55": 2.47, "La18–O195": 2.68, "La24–H197": 2.74, "La31–O79": 2.63, "La34–H197": 2.59, "La36–H197": 2.47, "O134–H196": 0.99}, "broken_bonds_angstrom": {"La8–O168": 3.34, "La8–O195": 4.1, "La10–O81": 3.3, "La14–O79": 4.12, "La18–O88": 4.08, "La20–O178": 3.19, "La27–O55": 3.88, "La31–O158": 3.19, "La33–O81": 3.41, "La34–O126": 3.93}}, {"eV_higher": 0.12, "net_spin_moment_mu_B": 0, "new_bonds_angstrom": {"La2–O160": 2.93, "La8–O81": 2.46, "La14–O176": 3.1, "La18–O55": 2.84, "La20–H196": 2.64, "La24–H197": 2.79, "La31–O79": 2.59, "La34–H197": 2.57, "La36–H197": 2.48, "O126–H196": 0.98}, "broken_bonds_angstrom": {"La8–O168": 3.21, "La8–O195": 3.24, "La10–O81": 3.33, "La14–O79": 4.13, "La27–O55": 3.69, "La33–O81": 3.37, "La34–O126": 3.88}}, {"eV_higher": 0.18, "net_spin_moment_mu_B": 0, "new_bonds_angstrom": {"La2–O160": 3.02, "La8–O81": 2.4, "La14–O176": 3.09, "La18–O55": 2.57, "La24–H197": 2.7, "La31–O79": 2.67, "La31–H196": 2.75, "La34–H197": 2.56, "La36–H197": 2.46, "O134–H196": 0.99}, "broken_bonds_angstrom": {"La8–O168": 3.38, "La8–O195": 3.83, "La10–O81": 3.29, "La14–O79": 4.06, "La27–O55": 3.87, "La33–O81": 3.4, "La34–O126": 3.75}}, {"eV_higher": 0.22, "net_spin_moment_mu_B": 0, "new_bonds_angstrom": {"La1–H197": 2.63, "La2–O160": 2.97, "La7–O166": 2.9, "La14–O56": 2.72, "La20–H196": 2.6, "La25–O64": 2.69, "La31–O79": 2.72, "La34–H197": 2.46, "La36–H197": 2.5, "O126–H196": 0.98}, "broken_bonds_angstrom": {"La14–O79": 4.1, "La34–O64": 4.01, "La34–O126": 4.14}}, {"eV_higher": 0.53, "net_spin_moment_mu_B": 0, "new_bonds_angstrom": {"La20–H196": 2.5, "La24–H197": 2.76, "La34–H197": 2.62, "La36–H197": 2.49, "O88–H196": 1.04}, "broken_bonds_angstrom": {"La34–O126": 3.82}}, {"eV_higher": 0.56, "net_spin_moment_mu_B": 0, "new_bonds_angstrom": {"La24–H197": 2.62, "La28–H196": 2.53, "La34–H197": 2.68, "La36–H197": 2.46, "O134–H196": 0.98}, "broken_bonds_angstrom": {"La34–O62": 3.35}}, {"eV_higher": 0.7, "net_spin_moment_mu_B": 0, "new_bonds_angstrom": {"La2–O160": 2.95, "La6–O176": 2.89, "La8–O81": 2.63, "La10–O195": 2.93, "La17–O89": 2.64, "La24–H197": 2.54, "La27–H196": 2.45, "La31–H196": 2.49, "La34–H197": 2.73, "La35–O178": 2.86, "La36–H197": 2.45, "O142–H196": 1.0}, "broken_bonds_angstrom": {"La6–O137": 3.31, "La8–O178": 3.36, "La14–O79": 3.95, "La24–O62": 3.25}}, {"eV_higher": 1.13, "net_spin_moment_mu_B": 0, "new_bonds_angstrom": {"La1–H196": 2.48, "La2–O160": 2.96, "La7–O166": 2.81, "La8–O81": 2.61, "La14–O56": 2.84, "La25–O64": 2.68, "La31–O79": 2.72, "La34–H196": 2.41, "La36–O142": 2.46, "La36–H196": 2.45, "O157–H197": 0.97}, "broken_bonds_angstrom": {"La8–O168": 3.34, "La14–O79": 4.24, "La19–O177": 3.19, "La27–O142": 3.84, "La34–O64": 4.16, "La34–O126": 3.94}}, {"eV_higher": 2.23, "net_spin_moment_mu_B": 0, "new_bonds_angstrom": {"La2–O160": 2.93, "La7–O166": 2.93, "La8–O81": 2.38, "La12–H197": 2.77, "La14–O176": 3.05, "La18–O55": 2.75, "La25–O64": 2.67, "La31–O79": 2.61, "O89–H196": 0.98, "O126–H197": 0.98}, "broken_bonds_angstrom": {"La8–O168": 3.41, "La8–O195": 3.75, "La10–O81": 3.34, "La14–O79": 4.1, "La27–O55": 3.8, "La33–O81": 3.5, "La34–O64": 4.2, "La34–O126": 4.33}}, {"eV_higher": 3.83, "net_spin_moment_mu_B": 0, "new_bonds_angstrom": {"La7–O166": 2.84, "La7–H197": 2.62, "La8–O81": 3.02, "La25–O64": 2.68, "La31–O89": 2.51, "O70–H197": 0.98, "O157–H196": 0.97}, "broken_bonds_angstrom": {"La8–O168": 3.25, "La19–O177": 3.65, "La34–O64": 4.22, "La34–O126": 3.92}}]}, "charge +1": {"r²SCAN": [{"eV_higher": 0.24, "net_spin_moment_mu_B": 1, "new_bonds_angstrom": {"La2–O160": 3.01, "La4–O88": 2.5, "La8–O81": 2.43, "La11–O195": 3.08, "La14–O176": 3.15, "La18–O55": 2.48, "La18–O195": 2.7, "La24–H197": 2.69, "La31–O79": 2.66, "La34–H197": 2.6, "La36–H197": 2.49, "O134–H196": 0.99}, "broken_bonds_angstrom": {"La8–O168": 3.29, "La8–O195": 4.08, "La10–O81": 3.3, "La14–O79": 4.11, "La18–O88": 4.16, "La20–O178": 3.23, "La24–O62": 3.17, "La27–O55": 3.88, "La31–O158": 3.33, "La33–O81": 3.41, "La34–O126": 3.94}}, {"eV_higher": 0.34, "net_spin_moment_mu_B": 1, "new_bonds_angstrom": {"La3–O134": 2.81, "La24–H197": 2.56, "La28–H196": 2.62, "La34–H197": 2.65, "La36–H197": 2.45, "O134–H196": 0.99}}, {"eV_higher": 0.39, "net_spin_moment_mu_B": 1, "new_bonds_angstrom": {"La20–H196": 2.56, "La24–H197": 2.7, "La34–H197": 2.64, "La36–H197": 2.51, "O126–H196": 0.99}, "broken_bonds_angstrom": {"La34–O126": 3.8}}, {"eV_higher": 0.64, "net_spin_moment_mu_B": 1, "new_bonds_angstrom": {"La20–H196": 2.48, "La24–H197": 2.69, "La34–H197": 2.63, "La36–H197": 2.5, "O88–H196": 1.04}, "broken_bonds_angstrom": {"La34–O126": 3.71}}, {"eV_higher": 1.0, "net_spin_moment_mu_B": 1, "new_bonds_angstrom": {"La24–H196": 2.55, "La31–H197": 2.68, "La34–H197": 2.56, "H196–H197": 0.88}, "broken_bonds_angstrom": {"La19–O177": 3.22, "La34–O62": 3.52}}]}, "charge 0": {"HSE06": [{"eV_higher": 0.08, "net_spin_moment_mu_B": 0, "new_bonds_angstrom": {"La3–H197": 2.51, "La17–O89": 2.81, "La19–O168": 2.6, "La20–O73": 2.73, "La24–H196": 2.53, "La24–H197": 2.78, "La31–H196": 2.77, "La31–H197": 2.6, "La34–O62": 2.7, "La34–H196": 2.74, "La34–H197": 2.65, "La36–H196": 2.37}, "broken_bonds_angstrom": {"La24–O62": 3.43}}], "r²SCAN": [{"eV_higher": 0.07, "net_spin_moment_mu_B": 0, "new_bonds_angstrom": {"La3–H197": 2.5, "La17–O89": 2.79, "La24–H196": 2.55, "La24–H197": 2.77, "La31–H197": 2.61, "La34–H196": 2.7, "La34–H197": 2.66, "La36–H196": 2.37}, "broken_bonds_angstrom": {"La24–O62": 3.34}}, {"eV_higher": 0.24, "net_spin_moment_mu_B": 0, "new_bonds_angstrom": {"La1–H197": 2.34, "La7–O166": 2.94, "La17–O89": 2.6, "La24–H196": 2.39, "La25–O64": 2.66, "La31–H196": 2.69, "La34–H196": 2.7, "La34–H197": 2.38, "La36–H196": 2.44, "La36–H197": 2.37}, "broken_bonds_angstrom": {"La19–O177": 3.18, "La24–O62": 3.37, "La34–O64": 3.88}}, {"eV_higher": 1.91, "net_spin_moment_mu_B": 0, "new_bonds_angstrom": {"La3–O134": 2.7, "La10–O195": 2.89, "La24–H197": 2.54, "La28–H196": 2.66, "La34–H197": 2.65, "La36–H197": 2.45, "O134–H196": 0.99}}, {"eV_higher": 2.11, "net_spin_moment_mu_B": 0, "new_bonds_angstrom": {"La3–O134": 3.03, "La20–H196": 2.57, "La24–H197": 2.63, "La34–H197": 2.64, "La36–H197": 2.51, "O126–H196": 0.99}, "broken_bonds_angstrom": {"La34–O126": 3.52}}, {"eV_higher": 2.7, "net_spin_moment_mu_B": 0, "new_bonds_angstrom": {"La2–O160": 3.04, "La10–O195": 2.83, "La14–O56": 2.72, "La17–O89": 2.61, "La24–H197": 2.53, "La27–H196": 2.52, "La31–H196": 2.51, "La34–H197": 2.65, "La35–O178": 2.69, "La36–H197": 2.42, "O142–H196": 0.99}, "broken_bonds_angstrom": {"La8–O178": 3.5, "La14–O79": 3.97, "La24–O62": 3.36}}]}}, "charges_tried_and_not_held_with_the_passivant": {"HSE06": {"−1": "an electron lay in the stack's own empty states, wholly or in part"}, "r²SCAN": {"+3": "an electron lay in the stack's own empty states, wholly or in part", "−2": "an electron lay in the stack's own empty states, wholly or in part"}}, "run_times": ["r²SCAN relaxation in our DFT code, 50 runs (194 to 196 atoms): 83 to 3,361 s each on 16 vCPUs (AMD EPYC, AMD EPYC 9755, Intel Xeon, Intel Xeon 6975P-C, Intel Xeon Platinum 8488C).", "search of the defect's forms with the learned potential PET-MAD, 6 runs (194 to 196 atoms): 198 to 314 s each on 16 vCPUs (AMD EPYC, Intel Xeon).", "r²SCAN single point with a search for lower states in our DFT code, 10 runs (194 to 196 atoms): 114 to 1,435 s each on 16 vCPUs (AMD EPYC, AMD EPYC 9755, Intel Xeon).", "r²SCAN rough single points on the proposed forms in our DFT code, 15 runs (194 to 196 atoms): 86 to 633 s each on 16 vCPUs (AMD EPYC, AMD EPYC 9755, Intel Xeon, Intel Xeon 6975P-C).", "relaxations with a learned potential, and not DFT, 23 runs (194 to 196 atoms): 6 to 31 s each on one shared H100.", "HSE06 relaxation in our DFT code, 14 runs (194 to 196 atoms): 438 to 4,666 s each on 16 vCPUs (AMD EPYC, AMD EPYC 9755, Intel Xeon).", "HSE06 single point with a search for lower states in our DFT code (195 atoms): 28 s on one H200.", "HSE06 single point with a search for lower states in our DFT code, 3 runs (194 atoms): 490 to 1,135 s each on 32 vCPUs (AMD EPYC, Intel Xeon).", "r²SCAN relaxation in our DFT code, 51 runs (195 to 196 atoms): 12 to 51 s each on one H100.", "r²SCAN single point with a search for lower states in our DFT code, 9 runs (196 atoms): 11 to 14 s each on one H100.", "HSE06 relaxation in our DFT code, 11 runs (196 atoms): 20 to 73 s each on one H100.", "HSE06 single point with a search for lower states in our DFT code, 9 runs (196 atoms): 31 to 34 s each on one H100.", "HISS single point with a search for lower states in our DFT code, 3 runs (194 atoms): 544 to 1,675 s each on 32 vCPUs (AMD EPYC, Intel Xeon).", "HISS single point with a search for lower states in our DFT code (195 atoms): 43 s on one H200.", "TASK single point with a search for lower states in our DFT code, 4 runs (194 to 195 atoms): 116 to 3,155 s each on 16 vCPUs (AMD EPYC, Intel Xeon).", "HISS single point with a search for lower states in our DFT code, 5 runs (196 atoms): 44 to 46 s each on one H100.", "TASK single point with a search for lower states in our DFT code, 5 runs (196 atoms): 12 to 14 s each on one H100.", "r²SCAN displacements of hydrogen in our DFT code (196 atoms): 1,495 s on 16 vCPUs (Intel Xeon Platinum 8259CL)."]}